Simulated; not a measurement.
{"material": "amorphous SiO₂/largely crystalline HfO₂ with an oxide layer of 50% Ba and 50% Mg", "family": "dipole layers between amorphous silica and largely crystalline hafnia", "design": {"dopant": "Ba", "codopant": "Mg", "share": 50}, "added_cations_1e14_per_cm2": {"Ba": 3.63, "Mg": 3.63}, "method": "Learned potentials made this structure. NEP89 quenched the two films, and PET-MAD relaxed them, and then, with every mass set to 25 u, melted the middle of the stack at 5000 K, held it at 3200 K for 4.5 ps, cooled it to 1400 K in 9 ps and then to 100 K, and relaxed it. r²SCAN at 500 eV (PAW, Γ point, dipole correction) then relaxed it for up to 12 steps, towards 0.12 eV/Å. Atoms tagged 0 stayed where the potentials put them, and those tagged 2 moved as one body. The undoped stacks' and crystalline oxides' values were calculated beforehand in the DFT code, with the same PAW files. A threshold shift is the vacuum step of a blank, which is the same stack with a layer of HfO₂, less this stack's.", "check_against_measurements": "This method missed its check: for six elements, differences between mean shifts were 0.32 V off, where 0.25 was allowed and predicting no change gives 0.44. That supports a large change's direction, and not its size. The other quantities are unchecked. No measured shift was compared for Ba.", "limits": "There is no silicon channel, gate metal or fixed charge, and the layer was put at the interface by hand. The potentials have no explicit long-range electrostatics. PET-MAD's energies favour large dipoles more than r²SCAN's do, so it probably exaggerates differences between layers. The slab's free faces can set its gap. The melt's height is fixed by an assumed volume for each oxide, which the added thickness mostly repeats.", "note": "This is one small glass. Its step scatters from glass to glass by 0.6 to 1.2 V, depending on the layer, so only the mean of many is a prediction. A state's shares are as the DFT code divides it among the atoms, and another division would give other shares.", "zero_of_the_shifts": "The blank only adds HfO₂ to HfO₂, which should shift nothing, yet its vacuum step lies 0.26 ± 0.05 V from that of the stack with no layer, for an unknown cause. So the zero of these shifts is unsure by about that much, and those from the blank were mostly more negative than the measured ones.", "threshold_shift_of_all_cells_V": {"mean": -0.983, "standard_error": 0.074, "cells": 128, "mean_from_the_stack_with_no_layer": -0.718}, "r2SCAN": {"vacuum_step_hafnia_less_silica_eV": -0.141, "slab_gap_eV": 4.085, "highest_filled_state_shares": {"O": 0.95, "Si": 0.0, "Hf": 0.04, "Ba": 0.0, "Mg": 0.0}, "lowest_empty_state_shares": {"O": 0.7, "Si": 0.2, "Hf": 0.01, "Ba": 0.05, "Mg": 0.04}, "threshold_shift_V": -1.255, "largest_force_left_eV_per_angstrom": 0.086, "dopants": {"Ba": {"effective_coordination_number": 5.4, "oxygen_bond_angstrom": 2.674, "share_of_its_oxygens_on_Si": 0.35, "share_of_its_oxygens_on_Hf": 0.7}, "Mg": {"effective_coordination_number": 4.38, "oxygen_bond_angstrom": 1.998, "share_of_its_oxygens_on_Si": 0.57, "share_of_its_oxygens_on_Hf": 0.43}}, "Si_O_Si_bridges": 43, "oxygens_on_one_Si": 10, "O_O_bonds": 0}, "structure_from_the_learned_potentials": {"cell_angstrom": [10.5, 10.5, 29.0], "elements": "O O Si O Si O O O O O Si Si O O O O O O O Si O O Si O O O O O Si O O O O Si O Si O Si O O Si O O O Si O O O Si O Si Si Si Si Si O O O O O O O O O Si Si Si Si O Si O Si O O O Hf O O O O O O O Hf Hf O O O O O Hf Hf O O O O O O Hf Hf O O Hf O Hf O O Hf Hf O Hf Hf O O Hf O Hf O O Hf O O O O O O Hf O Hf O O Hf O O O Hf O Hf Hf O O Hf Hf O O O Ba Ba Ba Ba O O O Mg O O Mg Mg O Mg", "tags": "1110110010000111110001001100101010111010100110110100000000110000011111112122121211122221112122111121111112211221122212222121222211221112112221121111111111111111", "positions_angstrom": [[2.978, 3.82, 12.142], [10.228, 4.634, 9.579], [1.275, 0.73, 9.375], [2.556, 7.418, 8.75], [9.245, 0.671, 14.892], [5.176, 10.293, 14.626], [2.048, 0.667, 7.923], [3.734, 3.728, 5.989], [1.266, 9.639, 9.851], [0.396, 8.59, 7.705], [4.088, 7.032, 8.4], [5.14, 9.681, 6.87], [4.251, 5.845, 7.312], [7.761, 10.493, 15.109], [5.863, 0.48, 11.549], [7.328, 3.812, 12.4], [0.236, 7.236, 9.985], [0.845, 5.456, 11.818], [7.866, 5.01, 7.6], [4.957, 4.532, 6.674], [5.914, 10.472, 8.072], [8.296, 10.444, 9.17], [1.022, 4.642, 8.563], [4.654, 8.32, 7.61], [7.972, 1.833, 10.944], [6.69, 8.854, 10.323], [7.579, 8.41, 7.901], [7.849, 2.363, 8.34], [4.712, 1.294, 14.188], [9.134, 9.117, 5.828], [10.267, 1.457, 9.39], [1.551, 3.405, 7.651], [7.177, 4.475, 9.893], [1.189, 8.236, 9.053], [6.97, 9.082, 13.081], [10.222, 5.862, 10.675], [4.805, 8.397, 11.866], [7.139, 3.821, 8.42], [3.39, 6.265, 11.734], [9.204, 5.132, 5.457], [2.368, 5.048, 11.31], [6.347, 9.361, 5.795], [3.873, 10.435, 6.197], [2.246, 4.89, 9.67], [6.1, 9.401, 11.735], [7.524, 7.031, 5.714], [6.036, 5.927, 11.855], [10.33, 10.128, 14.366], [2.306, 0.413, 6.339], [2.074, 1.53, 10.479], [7.704, 5.474, 6.052], [7.001, 9.549, 8.895], [0.225, 5.644, 5.845], [2.143, 3.384, 6.109], [7.676, 8.526, 6.276], [5.615, 3.677, 7.891], [6.231, 4.824, 5.645], [2.024, 1.841, 5.606], [4.952, 6.735, 9.7], [9.55, 1.271, 16.393], [0.423, 7.21, 5.389], [0.58, 5.734, 7.439], [1.295, 9.807, 5.674], [1.266, 4.502, 5.28], [0.193, 8.676, 6.114], [4.812, 6.89, 11.29], [7.375, 5.041, 11.357], [8.634, 1.464, 9.484], [8.76, 5.936, 11.409], [6.572, 9.506, 14.655], [5.338, 2.932, 11.166], [6.542, 2.055, 11.786], [9.242, 6.843, 21.885], [4.204, 2.091, 15.493], [7.492, 9.595, 23.658], [5.745, 8.306, 23.279], [3.579, 2.872, 19.518], [2.246, 4.323, 21.695], [7.846, 10.051, 17.85], [3.996, 1.913, 23.717], [8.788, 7.249, 17.163], [9.84, 4.508, 17.73], [7.563, 8.372, 19.649], [9.248, 3.064, 23.283], [0.494, 0.479, 22.184], [5.75, 4.314, 21.698], [0.498, 1.913, 23.712], [9.382, 2.105, 18.635], [0.475, 0.305, 20.106], [2.118, 1.174, 17.728], [9.243, 8.307, 23.277], [9.128, 9.615, 19.533], [3.989, 9.597, 23.653], [7.493, 7.155, 23.705], [0.906, 3.022, 19.529], [7.14, 2.856, 16.141], [4.036, 5.586, 20.019], [5.621, 1.156, 18.084], [7.494, 5.724, 22.179], [7.682, 1.62, 17.657], [7.59, 0.539, 20.133], [2.067, 6.234, 18.085], [5.847, 10.16, 19.51], [7.246, 3.24, 18.984], [2.135, 1.383, 19.723], [3.991, 7.157, 23.705], [3.994, 4.352, 23.651], [2.291, 4.603, 19.344], [0.514, 2.544, 17.29], [0.49, 9.598, 23.65], [3.992, 5.726, 22.179], [7.02, 7.963, 17.688], [7.653, 5.422, 20.073], [7.498, 1.911, 23.72], [3.995, 0.479, 22.191], [0.496, 4.354, 23.646], [6.399, 4.761, 16.114], [5.748, 9.565, 21.7], [2.245, 6.845, 21.881], [5.748, 3.061, 23.285], [2.247, 1.593, 21.897], [0.612, 3.346, 15.463], [5.744, 6.839, 21.889], [5.035, 4.009, 17.559], [2.242, 9.569, 21.695], [9.246, 4.318, 21.695], [2.247, 3.065, 23.281], [5.747, 1.59, 21.904], [4.018, 2.309, 17.487], [6.327, 6.041, 17.762], [9.245, 1.593, 21.899], [7.496, 0.476, 22.192], [0.081, 8.361, 18.887], [8.079, 5.022, 14.994], [3.909, 0.238, 20.069], [2.243, 8.309, 23.274], [5.138, 4.86, 14.641], [5.886, 4.728, 19.384], [0.493, 5.728, 22.173], [7.499, 4.351, 23.653], [9.238, 9.568, 21.698], [9.18, 3.926, 19.597], [0.029, 6.576, 17.963], [0.494, 7.158, 23.701], [6.083, 2.067, 13.492], [2.328, 3.695, 17.454], [1.025, 1.796, 13.094], [2.789, 8.278, 19.421], [2.652, 5.269, 15.578], [9.273, 7.748, 14.587], [3.572, 1.255, 13.086], [0.399, 6.367, 15.922], [0.354, 5.517, 19.946], [5.028, 4.173, 12.814], [5.196, 8.719, 18.376], [9.093, 1.89, 13.848], [9.81, 4.751, 15.744], [7.751, 3.153, 14.222], [6.63, 8.227, 15.611], [3.672, 2.017, 11.303]]}, "structure_after_r2SCAN": {"cell_angstrom": [10.5, 10.5, 29.0], "elements": "O O Si O Si O O O O O Si Si O O O O O O O Si O O Si O O O O O Si O O O O Si O Si O Si O O Si O O O Si O O O Si O Si Si Si Si Si O O O O O O O O O Si Si Si Si O Si O Si O O O Hf O O O O O O O Hf Hf O O O O O Hf Hf O O O O O O Hf Hf O O Hf O Hf O O Hf Hf O Hf Hf O O Hf O Hf O O Hf O O O O O O Hf O Hf O O Hf O O O Hf O Hf Hf O O Hf Hf O O O Ba Ba Ba Ba O O O Mg O O Mg Mg O Mg", "tags": "1110110010000111110001001100101010111010100110110100000000110000011111112122121211122221112122111121111112211221122212222121222211221112112221121111111111111111", "positions_angstrom": [[3.095, 3.846, 12.083], [10.232, 4.621, 9.573], [1.283, 0.73, 9.37], [2.556, 7.418, 8.75], [9.376, 0.576, 14.757], [5.317, 10.151, 14.475], [2.048, 0.667, 7.923], [3.734, 3.728, 5.989], [1.281, 9.641, 9.846], [0.396, 8.59, 7.705], [4.088, 7.032, 8.4], [5.14, 9.681, 6.87], [4.251, 5.845, 7.312], [7.858, 10.497, 15.038], [6.057, 0.376, 11.453], [7.364, 3.836, 12.387], [0.253, 7.231, 9.987], [0.868, 5.421, 11.802], [7.866, 5.01, 7.6], [4.957, 4.532, 6.674], [5.914, 10.472, 8.072], [8.282, 10.451, 9.19], [1.022, 4.642, 8.563], [4.654, 8.32, 7.61], [8.083, 1.871, 10.93], [6.731, 8.744, 10.27], [7.579, 8.41, 7.901], [7.849, 2.363, 8.34], [4.874, 1.17, 14.066], [9.134, 9.117, 5.828], [10.285, 1.439, 9.3], [1.551, 3.405, 7.651], [7.198, 4.491, 9.877], [1.189, 8.236, 9.053], [7.162, 8.984, 13.008], [10.243, 5.851, 10.67], [4.895, 8.374, 11.894], [7.139, 3.821, 8.42], [3.36, 6.332, 11.704], [9.204, 5.132, 5.457], [2.405, 5.063, 11.299], [6.347, 9.361, 5.795], [3.873, 10.435, 6.197], [2.256, 4.893, 9.656], [6.234, 9.307, 11.709], [7.524, 7.031, 5.714], [6.037, 5.899, 11.826], [10.42, 9.99, 14.238], [2.306, 0.413, 6.339], [2.078, 1.558, 10.453], [7.704, 5.474, 6.052], [7.001, 9.549, 8.895], [0.225, 5.644, 5.845], [2.143, 3.384, 6.109], [7.676, 8.526, 6.276], [5.615, 3.677, 7.891], [6.231, 4.824, 5.645], [2.024, 1.841, 5.606], [4.944, 6.724, 9.697], [9.774, 1.196, 16.224], [0.423, 7.21, 5.389], [0.58, 5.734, 7.439], [1.295, 9.807, 5.674], [1.266, 4.502, 5.28], [0.193, 8.676, 6.114], [4.823, 6.881, 11.291], [7.404, 5.048, 11.346], [8.667, 1.468, 9.462], [8.782, 5.954, 11.39], [6.75, 9.418, 14.58], [5.438, 2.834, 11.094], [6.624, 1.944, 11.717], [9.532, 6.666, 21.765], [4.376, 1.961, 15.37], [7.783, 9.419, 23.538], [6.035, 8.13, 23.159], [3.866, 2.717, 19.393], [2.537, 4.146, 21.575], [8.21, 9.893, 17.699], [4.287, 1.736, 23.597], [9.026, 7.023, 17.026], [10.132, 4.321, 17.605], [7.888, 8.234, 19.524], [9.539, 2.888, 23.163], [0.784, 0.302, 22.064], [6.041, 4.138, 21.578], [0.788, 1.736, 23.592], [9.666, 1.908, 18.519], [0.781, 0.13, 19.982], [2.389, 1.04, 17.61], [9.533, 8.131, 23.157], [9.441, 9.508, 19.402], [4.28, 9.42, 23.533], [7.784, 6.979, 23.585], [1.177, 2.869, 19.423], [7.385, 2.75, 16.035], [4.319, 5.421, 19.899], [5.893, 0.988, 17.938], [7.784, 5.547, 22.059], [7.95, 1.471, 17.518], [7.855, 0.39, 19.999], [2.334, 6.097, 17.979], [6.102, 10.026, 19.411], [7.531, 3.08, 18.849], [2.412, 1.248, 19.605], [4.282, 6.981, 23.585], [4.284, 4.176, 23.53], [2.566, 4.464, 19.234], [0.778, 2.412, 17.171], [0.78, 9.422, 23.529], [4.283, 5.55, 22.059], [7.32, 7.832, 17.618], [7.947, 5.244, 19.953], [7.789, 1.734, 23.6], [4.285, 0.302, 22.071], [0.786, 4.177, 23.526], [6.685, 4.662, 16.042], [6.038, 9.389, 21.58], [2.535, 6.669, 21.761], [6.039, 2.885, 23.165], [2.537, 1.417, 21.776], [0.901, 3.215, 15.333], [6.034, 6.663, 21.768], [5.303, 3.872, 17.446], [2.532, 9.392, 21.575], [9.537, 4.142, 21.575], [2.538, 2.888, 23.161], [6.038, 1.413, 21.783], [4.3, 2.172, 17.375], [6.596, 5.911, 17.692], [9.535, 1.417, 21.779], [7.786, 0.3, 22.072], [0.353, 8.224, 18.715], [8.348, 4.909, 14.885], [4.185, 0.094, 19.949], [2.534, 8.133, 23.154], [5.399, 4.764, 14.591], [6.168, 4.565, 19.277], [0.784, 5.552, 22.053], [7.789, 4.175, 23.533], [9.529, 9.392, 21.578], [9.462, 3.742, 19.486], [0.286, 6.423, 17.844], [0.785, 6.981, 23.581], [6.246, 1.952, 13.403], [2.597, 3.558, 17.35], [1.224, 1.708, 13.143], [3.047, 8.142, 19.297], [2.949, 5.201, 15.534], [9.48, 7.591, 14.486], [3.761, 1.18, 12.932], [0.668, 6.241, 15.807], [0.626, 5.36, 19.819], [5.205, 4.074, 12.785], [5.48, 8.576, 18.282], [9.244, 1.782, 13.694], [10.087, 4.614, 15.618], [7.932, 3.067, 14.114], [6.858, 8.145, 15.532], [3.707, 2.074, 11.203]]}, "run_times": ["melt and quench of 2 cells with the learned potential PET-MAD, 64 runs (160 atoms): 2,010 to 4,848 s each on 4 vCPUs (AMD EPYC, Intel Xeon).", "r²SCAN relaxation, 128 runs (160 atoms): 110 to 1,041 s each on 16 vCPUs (AMD EPYC, Intel Xeon).", "HSE06 single point, 4 runs (160 atoms): 398 to 559 s each on 16 vCPUs (AMD EPYC)."]}